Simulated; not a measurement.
{"formula": "Ta2RuPd6", "space_group": "C2/m", "property": "Mössbauer parameters", "of": {"nucleus": "99Ru"}, "method": {"name": "r²SCAN", "program": "dft", "known_error": "In our tests its isomer shifts missed 11 measured ones by 0.06 mm/s on average, of a range of 1.9."}, "notes": ["The parameters are for atoms at rest. Velocities are for the γ ray of 89.4 keV. The coupling is eQVzz, for the excited level's tabulated quadrupole moment Q of +231 mb (Stone, IAEA, INDC(NDS)-0833, 2021).", "The isomer shift is against Ru metal, from the density at the nucleus by a straight line that is fitted to the measured shifts of 11 sites. Four of those are complex ions, which we calculated in salts of our own choice. We haven't compared this nucleus's calculated couplings with measured ones.", "Spin–orbit coupling is left out, which can move the gradients at and beside Ta. In our tests it moved some heavy elements' by next to nothing, and Bi's in Bi₂Se₃ by over half."], "structure": {"cell": {"a": 12.021, "b": 3.834, "c": 6.258, "beta": 108.66}, "sites": [["Ta", "4i", 0.4429, 0, 0.6916], ["Ru", "2a", 0, 0, 0], ["Pd", "4i", 0.1054, 0, 0.6614], ["Pd", "4i", 0.2198, 0, 0.3352], ["Pd", "4i", 0.3343, 0, 0.0003]], "relaxed_in": "r²SCAN", "starting_structure": "a calculated one from the Alexandria database"}, "values": {"sites": {"Ru": {"isomer_shift_mm_per_s": -0.12, "quadrupole_coupling_mm_per_s": -0.61, "Vzz_1e21_V_per_m2": -7.9, "asymmetry": 0.16, "Vzz_axis": "at 84° to its shortest bond (to Ta)"}}}, "ground_state": {"method": "r²SCAN", "program": "dft", "energy_above_hull_meV_per_atom": 73, "magnetic_order": "none"}, "notes_on_the_results": {"notes": ["By Löwdin's projections, Ru's d orbitals hold 7.43 electrons, and dxy + dx²−y² − (dxz + dyz)/2 − dz² is 0.00, with z along the axis of Vzz. These counts move charge from anions to cations, so they compare only between sites with like neighbours, and to about 0.03 electron. A positive imbalance makes Vzz more positive, but uneven p orbitals, which aren't counted, often outweigh it."]}, "run_times": {"this_property": ["r²SCAN single point with electric field gradients, 2 runs (9 atoms): 28 s (3,087 k-points) and 49 s (1,470 k-points) on 16 vCPUs.", "r²SCAN single point (9 atoms, 800 k-points): 15 s on 16 vCPUs (AMD EPYC).", "Together these used 25 vCPU-minutes."]}}